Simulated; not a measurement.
{"formula": "CuAu3ZnGa", "space_group": "P2_1/m", "property": "plasma frequency and Fermi velocity", "method": {"name": "r²SCAN", "program": "The DFT code and BoltzTraP2 26.3.1", "known_error": "In our tests on 28 metals, its plasma frequencies missed the measured ones by 13% in the median and were mostly too high, most of all in the magnets Fe and FeSn, at 1.7 and 2.6 times the measured."}, "notes": ["BoltzTraP2 interpolated the bands from 6196 irreducible k-points. The sums over the Fermi surface are at 300 K, without spin–orbit coupling. The plasma frequency is Drude's, unscreened. All electrons are taken to have one mean free path λ, which isn't calculated. Correlations that make electrons heavier are left out."], "values": {"plasma_frequency_eV": 6.22, "rms_fermi_velocity_1e5_m_per_s": 9.96, "resistivity_times_mean_free_path_1e-16_ohm_m2": 13.3, "lowest_plasma_frequency_eV": 6.05, "highest_plasma_frequency_eV": 6.44, "resistivity_times_mean_free_path_along_best_axis_1e-16_ohm_m2": 12.8, "resistivity_times_mean_free_path_along_worst_axis_1e-16_ohm_m2": 14.0}, "structure": {"cell": {"a": 6.523, "b": 3.715, "c": 8.463, "beta": 112.57}, "sites": [["Cu", "2e", -0.0049, 0.25, 0.3938], ["Au", "2e", 0.2863, 0.25, 0.18], ["Au", "2e", 0.674, 0.25, 0.0794], ["Au", "2e", 0.6805, 0.25, 0.5378], ["Zn", "2e", 0.3447, 0.25, 0.6918], ["Ga", "2e", 0.0179, 0.25, 0.8385]], "relaxed_in": "r²SCAN", "starting_structure": "a calculated one from the Alexandria database"}, "ground_state": {"method": "r²SCAN", "program": "dft", "energy_above_hull_meV_per_atom": 49, "magnetic_order": "none"}, "notes_on_the_results": {"notes": ["The plasma frequency is 6.44 eV at 13° from [101], 6.17 along b and 6.05 at 3° from [10−1], with a root mean square of 6.22. On their own k-mesh, these sums have 0.24 states per eV and atom at the Fermi level.", "The resistivity times λ is 12.8 × 10⁻¹⁶ Ω m² at 13° from the normal to the bc plane, 13.1 along b and 14.0 at 13° from c, with a harmonic mean of 13.3."]}, "run_times": {"this_property": ["r²SCAN single point with band energies, 17 runs (12 atoms, 240 k-points): from 16 s (bands at 112 k-points) to 38 s (bands at 885 k-points) on 16 vCPUs (AMD EPYC), summing to 7.5 min.", "BoltzTraP2, band interpolation and Boltzmann transport, 4 runs (12 atoms, 6 bands): from 12 s (112 irreducible k-points) to 33 s (2,225 irreducible k-points) on 4 vCPUs (AMD EPYC), summing to 75 s.", "BoltzTraP2, band interpolation and Boltzmann transport (12 atoms, 6 bands, 6,196 irreducible k-points): 1.7 min on 32 vCPUs (Intel Xeon).", "Together these used 3.0 vCPU-hours."]}}